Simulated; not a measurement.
{"formula": "Zn2FeV3O8", "space_group": "R-3m", "property": "Bader charges", "method": {"name": "r²SCAN+U (U = 2.5 eV on Fe and 1 eV on V), with Bader's analysis of the density", "program": "our DFT code", "known_error": "In our tests on over 100 crystals, our DFT code's and VASP's mean charges of an element differed by 0.01 e in the median, and by about 0.3 e at most, in perchlorates, where our DFT code's match a calculation with all the electrons."}, "notes": ["A Bader charge is not an oxidation state: in a salt it's usually smaller, and in an alloy it also counts how the atoms share the space.", "Our own script averages the atoms' charges, and gives any maximum of the density on a bond between two like atoms of a non-metal or metalloid to those atoms.", "The remaining notes are on the crystal's structure and ground state.", "In our tests on oxides, the gap in r²SCAN with a U missed measured ones by 0.5 eV on average, and was about as often too wide as too narrow.", "r²SCAN+U can choose the wrong magnetic order, or give one to a crystal that really has none."], "values": {"mean_charges_e": {"Zn": 1.34, "Fe": 1.88, "V": 1.95, "O": -1.3}, "mean_basin_volumes_Å3": {"Zn": 10.7, "Fe": 7.5, "V": 7.8, "O": 12.1}}, "structure": {"cell": {"a": 5.951, "c": 14.595}, "sites": [["Zn", "6c", 0, 0, 0.3758], ["Fe", "3a", 0, 0, 0], ["V", "9d", 0.5, 0, 0.5], ["O", "6c", 0, 0, 0.2387], ["O", "18h", 0.1539, 0.8461, 0.0867]], "relaxed_in": "r²SCAN+U (U = 2.5 eV on Fe and 1 eV on V)", "starting_structure": "a guess, made by putting other elements into another crystal's structure, and relaxing or resizing it with learned potentials"}, "ground_state": {"method": "r²SCAN+U", "program": "our DFT code", "energy_above_hull_meV_per_atom": 1, "magnetic_order": "ferrimagnetic"}, "run_times": {"this_property": ["Our DFT code, r²SCAN+U single point with Bader charges (14 atoms, 320 k-points, spin-polarised): 58 s on 4 vCPUs (AMD EPYC)."]}}